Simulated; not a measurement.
{"formula": "MgRhF6", "space_group": "C2/m", "property": "effective masses", "method": {"name": "r²SCAN+rVV10 without spin–orbit coupling or phonons, as the bare bands' conductivity masses, averaged over each edge's carriers at 300 K", "program": "The DFT code and BoltzTraP2 26.3.1"}, "notes": ["A carrier's mass is the harmonic mean over directions.", "The distance to the next band is the least at one k-point, among the states within 0.1 eV of the edge.", "The masses are averaged over magnetic domains.", "A density-of-states mass is that of one band with both spins which would hold as many carriers.", "The moments are held in their order, which a real crystal may have lost at 300 K. Another order, even of nearly the same energy, can halve or double a heavy mass.", "Coordinates of k are in the reciprocal axes of the conventional cell.", "The remaining notes are on the crystal's structure and ground state.", "Without a U, the gap in r²SCAN+rVV10 of a compound with moments on an open d shell can be several times too narrow.", "r²SCAN+rVV10 can choose the wrong magnetic order, or give one to a crystal that really has none."], "caution": "Some of these results are doubtful; see the notes after them.", "values": {"electron_mass_mₑ": 21, "electron_masses_by_direction_mₑ": {"at 6° from a": 18, "along b": 21, "at 6° from the normal to the ab plane": 24}, "electron_mass_within_layers_mₑ": 21, "electron_density_of_states_mass_mₑ": 17, "effective_density_of_conduction_states_at_300_K_per_cm3": 1.7e+21, "conduction_bottom_at": "near k = (0.52, 0.35, −0.27)", "distance_to_the_next_conduction_band_of_its_spin_eV": 2.28, "distance_to_the_conduction_bottom_of_the_other_spin_eV": 2.08, "hole_mass_mₑ": 19, "hole_masses_by_direction_mₑ": {"at 9° from [10−1]": 15, "at 9° from [101]": 19, "along b": 27}, "hole_mass_within_layers_mₑ": 17, "hole_density_of_states_mass_mₑ": 16, "effective_density_of_valence_states_at_300_K_per_cm3": 1.6e+21, "valence_top_at": "near k = (0.33, 0.19, 0.38)", "distance_to_the_next_valence_band_of_its_spin_eV": 0.18, "distance_to_the_valence_top_of_the_other_spin_eV": 0.23}, "structure": {"cell": {"a": 4.914, "b": 8.176, "c": 4.915, "beta": 103.54}, "sites": [["Mg", "2a", 0, 0, 0], ["Rh", "2d", 0, 0.5, 0.5], ["F", "4i", 0.2491, 0, 0.7386], ["F", "8j", 0.2378, 0.3476, 0.7469]], "relaxed_in": "r²SCAN+rVV10", "starting_structure": "a calculated one from the Alexandria database"}, "ground_state": {"method": "r²SCAN+rVV10", "program": "dft", "energy_above_hull_meV_per_atom": 47, "magnetic_order": "ferromagnetic", "kind_of_order_is_decided_in_this_method": false}, "notes_on_the_results": {"notes": ["The conduction band comes within 0.02 eV of its bottom at a point near k = (0.42, 0.49, −0.31) too.", "The valence band comes within 0.02 eV of its top at a point near k = (0.42, 0.49, −0.31) too.", "HSE06 puts the conduction bottom at zone-boundary point k = (0.5, 0.5, −0.5), so the electrons' masses may differ from these.", "HSE06 puts the valence top at zone-boundary point k = (0.5, 0.5, −0.5), so the holes' masses may differ from these.", "The gap of these bands, 0.48 eV, is well under HSE06's, 2.19, so their edges may be other states than the real ones, or have other shapes.", "The remaining notes are on the crystal's structure and ground state.", "The crystal lies 47 meV per atom above another structure of this formula, one from the Materials Project in space group R-3.", "The magnetic order is undecided, since an order that lay near or below parallel spins in rougher runs has no final run on this structure.", "A distortion to a lower symmetry strains the crystal by up to 0.8% and shifts atoms by up to 0.01 Å, which is averaged out in the structure that is given.", "The ground state leaves out spin–orbit coupling, which is strong on Rh, and can change or remove the moments, and with them the order and any gap."], "on_the_method": {"known_error": "We have no test on magnets or on bands as narrow as its electrons' and holes', whose masses depend strongly on the functional, and whose real carriers often hop as small polarons."}}, "run_times": {"this_property": ["r²SCAN+rVV10 single point with band energies, 5 runs (8 atoms, 448 k-points, spin-polarised): from 10 s (bands at 2 k-points) to 16 s (bands at 316 k-points) on 16 vCPUs (AMD EPYC), summing to 69 s.", "BoltzTraP2, band interpolation and Boltzmann transport (8 atoms, 4 bands, 383 irreducible k-points): 6 s on 4 vCPUs (AMD EPYC).", "Together these used 19 vCPU-minutes."]}}